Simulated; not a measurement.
{"formula": "BaGa2B2O7", "space_group": "Cmcm", "property": "spin–orbit splittings at the band edges", "method": {"name": "r²SCAN with spin–orbit coupling", "program": "dft", "known_error": "In our tests on 11 semiconductors with no atom heavier than tellurium, r²SCAN's split-off energies were typically 5% under the measured ones (in Carrier and Wei, arXiv:cond-mat/0403409), while its gaps are usually too narrow, and its spin splittings have had only one test against measurement (Sakano et al., arXiv:1205.3005)."}, "notes": ["The bands, and so the gap, were made self-consistent with spin–orbit coupling, with no atom moved.", "The crystal has an inversion, which with time reversal keeps every level twofold, so no band's spins are split.", "Coordinates of k are in the reciprocal axes of the conventional cell.", "The remaining notes are on the crystal's structure and ground state.", "The gap in r²SCAN is typically 20 to 30% too narrow, by our tests."], "values": {"r²SCAN_gap_without_the_coupling_eV": 4.87, "r²SCAN_gap_with_the_coupling_eV": 4.86, "valence_top_at": "near k = (0, 0.67, 0)", "conduction_bottom_at": "Γ", "valence_spin_splitting_meV": 0, "valence_spin_splitting_coefficient_α_eV_Å": 0, "conduction_spin_splitting_meV": 0, "conduction_spin_splitting_coefficient_α_eV_Å": 0}, "structure": {"cell": {"a": 11.707, "b": 8.73, "c": 5.81}, "sites": [["Ba", "4c", 0, 0.195, 0.25], ["Ga", "8g", 0.2085, 0.9191, 0.25], ["B", "8g", 0.1114, 0.6068, 0.25], ["O", "4c", 0, 0.6662, 0.25], ["O", "8e", 0.1336, 0, 0], ["O", "8g", 0.1336, 0.4531, 0.25], ["O", "8g", 0.1989, 0.7083, 0.25]], "relaxed_in": "r²SCAN", "starting_structure": "a measured one from the Crystallography Open Database"}, "ground_state": {"method": "r²SCAN", "program": "dft", "energy_above_hull_meV_per_atom": 0, "magnetic_order": "none"}, "notes_on_the_results": {"notes": ["Without the coupling, neither edge is a threefold level that lies clear of the other bands, so no split-off energy is given."]}, "run_times": {"this_property": ["r²SCAN+SOC single point with band energies (24 atoms, 36 k-points, with a search for the band edges): 3.4 min on 16 vCPUs (AMD EPYC)."]}}